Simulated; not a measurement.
{"formula": "Ba2Ag2Al", "space_group": "C2/c", "property": "orbital make-up of the electronic states", "method": {"name": "r²SCAN, with Löwdin's projections of the states", "program": "our DFT code", "known_error": "In our tests on 61 crystals, our DFT code and VASP agreed within 0.05 eV on a centre and 1 point on a share nine times in ten, but another choice of orbitals often changes a share by 10 to 60% of itself, and typically moves a centre by 0.1 eV, or by 0.3 for an early metal's d and 0.7 for a metal's p."}, "notes": ["Our DFT code projects the states on free atoms' orbitals, made orthogonal by Löwdin's method, and our own script averages over energy, so counts and shares are approximate.", "A shell's centre is the mean energy of the middle 80% of its filled states, over all its element's atoms, and its marks are the means around their 10% and 90% points. Its count includes its share of the bonds, so a formally empty shell has one too.", "Energies are from the Fermi level, and states are counted down to −12 eV, or −17 for Ba 5p and Al 3p. A shell may have gaps between its marks, so its centre is a mean and needn't be a level. Weight in a distant band can pull a mark far out, and the centre too.", "Densities of states are of both spins, and are converged to about 5%, except beside narrow peaks and in dips. Those at the Fermi level are averaged over about 0.1 eV, so beside a steep edge they take in its tail.", "The rest of the states lies in shells that aren't named, such as most elements' outer s, or in no orbital, as between the atoms. Most metals' empty p shells aren't projected on, so their neighbours' counts and shares take in part of that weight.", "The empty d shell of Ba is projected on for the shares, and not for the counts.", "The d shell of Ba is wide enough to take in part of the neighbours' states, so its weight at the Fermi level can be too high.", "These states are calculated without spin–orbit coupling, which would split Ba 5p."], "structure": {"cell": {"a": 10.926, "b": 6.451, "c": 8.834, "beta": 102.53}, "sites": [["Ba", "8f", 0.1537, 0.1235, 0.155], ["Ag", "8f", 0.1163, 0.3828, 0.4996], ["Al", "4e", 0, 0.6285, 0.25]], "relaxed_in": "r²SCAN", "starting_structure": "a calculated one from the Alexandria database"}, "values": {"filled_shells": {"Ba 5p": {"electrons_per_atom": 6.0, "centre_eV": -14.2, "lower_mark_eV": -14.5, "upper_mark_eV": -14.0}, "Ag 4d": {"electrons_per_atom": 9.9, "centre_eV": -4.99, "lower_mark_eV": -5.5, "upper_mark_eV": -4.6}, "Al 3p": {"electrons_per_atom": 3.1, "centre_eV": -1.5, "lower_mark_eV": -5.1, "upper_mark_eV": -0.2}}, "states_at_the_fermi_level_per_eV_per_atom": 0.59, "mean_states_per_eV_per_atom_in_ranges_from_the_fermi_level": {"−1.5 to 0 eV": 0.54, "−0.3 to 0 eV": 0.7, "0 to 0.3 eV": 0.52, "0 to 1.5 eV": 0.79}, "shares_at_the_fermi_level_percent": {"Ba 5d": 44, "Al 3p": 35, "Ag 4d": 3, "the rest": 17}, "states_at_the_fermi_level_per_eV_per_atom_of_its_element": {"Ba 5d": 0.66, "Ag 4d": 0.05, "Al 3p": 1.04}}, "ground_state": {"method": "r²SCAN", "program": "our DFT code", "energy_above_hull_meV_per_atom": 37, "magnetic_order": "none"}, "notes_on_the_results": {"notes": ["Within 1.5 eV of the Fermi level the density of states, per eV and atom and averaged over about 0.1 eV, is highest (1.12) at +1.15 eV. Within 1.5 eV of the Fermi level it is lowest (0.36) at the lower end of that range."]}, "run_times": {"this_property": ["Our DFT code, r²SCAN single point with density of states, 2 runs (10 atoms, 196 k-points, 1,152-point k-mesh for the density of states): 41 to 53 s each on 16 vCPUs (AMD EPYC).", "Of these, the runs added for the analysis of the shells (methods run: r²SCAN) used 14 vCPU-minutes.", "Of these, the runs added for the analysis of the Fermi level (methods run: r²SCAN) used 11 vCPU-minutes.", "A calculation may also rest on runs that weren't added for it."]}}